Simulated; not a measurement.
{"formula": "Cs3Pb2(CO3)3I", "space_group": "C2/m", "property": "refractive index and optical absorption", "method": {"name": "r²SCAN by independent particles, moved to HSE06's gap, without excitons, local fields, phonons or spin–orbit coupling", "program": "dft", "known_error": "In our tests on 54 crystals with direct gaps over 1.2 eV, it missed the refractive index measured below the gap by 3% on average, while Abbe numbers were about a quarter too high, and absorption near the edge was often only half the measured."}, "notes": ["If p, d or f levels of Pb and I form a band edge, spin–orbit coupling mixes them, which can brighten a weak or forbidden transition, though not one that parity forbids, and can shrink the spread between polarisations.", "The onsets share the error of HSE06's gap. In our tests on ten halides of Tl or Pb, HSE06 without spin–orbit coupling missed the measured gap by 0.3 eV on average, either way.", "In our tests on five halides of Tl or Pb, HSE06's gap with the coupling was 0.4 to 1.0 eV narrower than the measured one.", "Coordinates of k are in the reciprocal axes of the conventional cell.", "The remaining notes are on the crystal's structure and ground state.", "The gap in r²SCAN is typically 20 to 30% too narrow, by our tests.", "With spin–orbit coupling a gap in r²SCAN is usually too narrow, so it needn't be nearer the real one than the gap without."], "caution": "Some of these results are doubtful; see the notes after them.", "values": {"refractive_index_at_long_wavelengths": 1.76, "electronic_permittivity": 3.11, "refractive_index_at_589_nm": 1.8, "refractive_index_at_589_nm_by_polarisation": {"nearly perpendicular to the bc plane": 1.76, "along b": 1.8, "at 7° from c": 1.85}, "birefringence_at_long_wavelengths": 0.069, "birefringence_at_589_nm": 0.089, "abbe_number": 26, "onset_of_direct_absorption_at_1_per_μm_eV": 4.65, "onset_above_band_gap_eV": 0.27, "onset_of_direct_absorption_at_10_per_μm_eV": 4.88, "direct_absorption_at_589_nm_per_μm": 0, "efficiency_of_an_ideal_solar_cell_0.5_μm_thick_by_direct_absorption_percent": 0.0}, "structure": {"cell": {"a": 24.953, "b": 5.428, "c": 12.909, "beta": 114.35}, "sites": [["Cs", "4i", 0.0178, 0, 0.1978], ["Cs", "4i", 0.207, 0, 0.8393], ["Cs", "4i", 0.2227, 0, 0.3576], ["Pb", "4i", 0.3956, 0, 0.9621], ["Pb", "4i", 0.4036, 0, 0.5231], ["C", "4i", 0.1458, 0, 0.5417], ["C", "4i", 0.1504, 0, 0.0471], ["C", "4i", 0.362, 0, 0.7121], ["O", "4i", 0.1024, 0, 0.062], ["O", "4i", 0.104, 0, 0.4414], ["O", "4i", 0.3312, 0, 0.7722], ["O", "4i", 0.3336, 0, 0.6028], ["O", "4i", 0.418, 0, 0.7595], ["O", "8j", 0.1669, 0.2055, 0.5927], ["O", "8j", 0.1746, 0.2052, 0.0392], ["I", "4i", 0.4234, 0, 0.2594]], "relaxed_in": "r²SCAN", "starting_structure": "a calculated one from the Materials Cloud three-dimensional crystals database, as copied in the data set Massive Atomic Diversity"}, "ground_state": {"method": "r²SCAN", "program": "dft", "energy_above_hull_meV_per_atom": 0, "magnetic_order": "none"}, "notes_on_the_results": {"notes": ["Every transition is moved up by 0.54 eV, which makes the least direct gap 4.58 eV, as in HSE06. The band gap in HSE06 is 4.38 eV, and without phonons nothing is absorbed between the two.", "The transition across r²SCAN's least direct gap, at the zone-boundary point k = (1, 0, 0), is forbidden or nearly so: its Kane energy 2|p|²/m is under 0.01 eV. The first transition at that point whose mean Kane energy is 1 eV or more lies 0.30 eV higher.", "Some polarisation reaches 1 per μm at 4.62 eV, and at 4.90 eV all of them do, a spread of 0.28 eV. The first polarisation lies at 16° from c and the last along b, 90° apart.", "Up to 12 eV, the mean ε₂, smoothed by 0.1 eV, has peaks of 2.7 at 5.2 eV, 3.0 at 6.3 eV and 3.7 at 8.5 eV.", "Spin–orbit coupling, which is left out, narrows the least direct gap by 0.47 eV, and may move the onsets by as much.", "The remaining notes are on the crystal's structure and ground state.", "The ground state's band edges weren't searched for again with spin–orbit coupling, so its gap with that may be too wide."]}, "run_times": {"this_property": ["HSE06 single point with band energies (36 atoms, 10 k-points, bands at 4 k-points): 35 s on 32 vCPUs (AMD EPYC).", "r²SCAN single point with independent-particle optics (36 atoms, 24 k-points, 12-point k-mesh for the optics, 287 bands, k·p interpolation between the k-points): 42 s on 16 vCPUs (AMD EPYC).", "r²SCAN single point with independent-particle optics (36 atoms, 24 k-points, 1 k-point for the optics, 77 empty bands): 27 s on 16 vCPUs (AMD EPYC).", "Together these used 37 vCPU-minutes."]}}